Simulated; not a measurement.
{"formula": "La2FeAuN", "space_group": "P4/mmm", "property": "band gap", "method": {"name": "HSE06, without phonons or spin–orbit coupling", "program": "dft", "known_error": "In our tests HSE06 left no gap in two magnets that are measured to have one of about 1 eV or more."}, "notes": ["The calculation keeps the crystal's symmetry, so it could miss a gap that needs orbitals or charges to order, or atoms to pair.", "The remaining notes are on the crystal's structure and ground state.", "r²SCAN can give a metal moments that are too large, or that the real one lacks, and can choose the wrong order.", "r²SCAN puts the magnetic metals Cr, Fe and Co too low in energy beside many of their compounds, so this crystal's energy above the hull may be too high."], "values": {"band_gap_eV": 0.0}, "structure": {"cell": {"a": 5.321, "c": 3.695}, "sites": [["La", "2e", 0, 0.5, 0.5], ["Fe", "1a", 0, 0, 0], ["Au", "1c", 0.5, 0.5, 0], ["N", "1b", 0, 0, 0.5]], "relaxed_in": "r²SCAN", "starting_structure": "a calculated one from the Alexandria database"}, "ground_state": {"method": "r²SCAN", "program": "dft", "energy_above_hull_meV_per_atom": 93, "band_gap_eV": 0.0, "band_gap_with_spin_orbit_eV": 0.0, "magnetic_order": "antiferromagnetic"}, "run_times": {"this_property": ["HSE06 single point with band energies (20 atoms, 36 k-points, bands at 10 k-points, spin-polarised): 29 min on 16 vCPUs (AMD EPYC).", "HSE06 single point with band energies (20 atoms, 36 k-points, bands at 10 k-points, spin-polarised): 13 min on 32 vCPUs (AMD EPYC).", "PBEsol+U single point, 2 runs (20 atoms, 9 k-points, spin-polarised): 12 to 13 s each on 4 vCPUs (AMD EPYC).", "PBEsol+U search for the lowest filling of the orbitals (20 atoms, 9 k-points, spin-polarised, light settings): 33 s on 4 vCPUs (AMD EPYC).", "Together these used 15 vCPU-hours."]}}